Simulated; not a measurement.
{"formula": "IrAsP", "space_group": "P2_1/c", "property": "Seebeck coefficient against doping and temperature", "of": {"carriers": "electrons"}, "method": {"name": "Boltzmann equation at a constant relaxation time, on HSE06's bands with spin–orbit coupling, as our own script fitted them to its levels and r²SCAN's", "program": "The DFT code and BoltzTraP2 26.3.1", "known_error": "In our tests on 16 doped crystals with gaps under 1 eV in r²SCAN, it missed 66 measured coefficients by 20 μV/K in the median, and nine in ten by under 70."}, "notes": ["BoltzTraP2 interpolated the bands from 468 k-points that symmetry leaves distinct, and misses further points near the edges by about 1 meV.", "Each mass is that of one parabolic band with as many electrons and the same conductivity or Seebeck coefficient.", "The values without an axis are for grains of all orientations side by side. In so low a symmetry the axes are the conductivity's principal ones, which are found anew at each doping and temperature.", "While one sign of carrier conducts, the coefficient depends on how the relaxation time changes with energy, and not on its length. The second set of values has scattering in proportion to the density of states, which in doped crystals missed measurements by more, nearly always falling short, and sometimes had the wrong sign.", "Doping only moves the Fermi level in the static crystal's bands, which is crude at 10²¹ per cm³. Phonon drag and polarons are left out, and whether the crystal can be so doped or so heated isn't calculated."], "caution": "Some of these results are doubtful; see the notes after them.", "values": {"net_doping_per_cm3": [1e+18, 1e+19, 1e+20, 1e+21], "seebeck_coefficient_microvolt_per_K": {"300 K": [-515, -319, -142, -57], "600 K": [-622, -425, -238, -117], "900 K": [-696, -506, -314, -162]}, "seebeck_coefficient_with_scattering_by_density_of_states_microvolt_per_K": {"300 K": [-458, -264, -95, 1], "600 K": [-548, -351, -163, -27], "900 K": [-593, -409, -217, -64]}, "seebeck_coefficient_by_axis_microvolt_per_K": {"best conducting": {"300 K": [-517, -321, -144, -60], "600 K": [-627, -430, -243, -120], "900 K": [-704, -510, -318, -164]}, "second": {"300 K": [-514, -318, -141, -48], "600 K": [-616, -419, -230, -105], "900 K": [-683, -495, -303, -167]}, "third": {"300 K": [-511, -315, -138, -63], "600 K": [-621, -424, -238, -123], "900 K": [-696, -509, -318, -153]}}, "conductivity_over_relaxation_time_1e18_per_ohm_m_s": {"300 K": [0.023, 0.23, 2.2, 17], "600 K": [0.021, 0.21, 2.0, 17], "900 K": [0.019, 0.19, 1.8, 16]}, "conductivity_over_relaxation_time_by_axis_1e18_per_ohm_m_s": {"best conducting": {"300 K": [0.031, 0.31, 3.0, 25], "600 K": [0.028, 0.28, 2.8, 25], "900 K": [0.026, 0.26, 2.6, 23]}, "second": {"300 K": [0.021, 0.21, 2.0, 14], "600 K": [0.018, 0.18, 1.8, 14], "900 K": [0.016, 0.16, 1.5, 13]}, "third": {"300 K": [0.019, 0.19, 1.7, 13], "600 K": [0.016, 0.16, 1.6, 13], "900 K": [0.015, 0.15, 1.4, 13]}}, "undoped_seebeck_coefficient_microvolt_per_K": {"600 K": 639, "900 K": 465}, "undoped_seebeck_coefficient_with_scattering_by_density_of_states_microvolt_per_K": {"600 K": 876, "900 K": 611}, "undoped_seebeck_coefficient_by_axis_microvolt_per_K": {"best conducting": {"600 K": 820, "900 K": 594}, "second": {"600 K": 751, "900 K": 556}, "third": {"600 K": -64, "900 K": 3}}, "undoped_conductivity_over_relaxation_time_1e18_per_ohm_m_s": {"600 K": 1.9e-05, "900 K": 0.0027}, "undoped_conductivity_over_relaxation_time_by_axis_1e18_per_ohm_m_s": {"best conducting": {"600 K": 2.7e-05, "900 K": 0.0037}, "second": {"600 K": 2.1e-05, "900 K": 0.0028}, "third": {"600 K": 1e-05, "900 K": 0.0016}}, "undoped_carriers_of_each_sign_per_cm3": {"600 K": 230000000000000.0, "900 K": 3.5e+16}, "fermi_level_above_the_conduction_band_bottom_eV": {"300 K": [-0.09, -0.03, 0.05, 0.24], "600 K": [-0.24, -0.12, 0.01, 0.22], "900 K": [-0.42, -0.24, -0.05, 0.18]}, "conductivity_mass_in_electron_masses": {"300 K": [1.2, 1.2, 1.3, 1.6], "600 K": [1.3, 1.3, 1.4, 1.6], "900 K": [1.5, 1.5, 1.5, 1.7]}, "seebeck_mass_in_electron_masses": {"300 K": [1.2, 1.2, 1.2, 1.9], "600 K": [1.4, 1.4, 1.4, 2.2], "900 K": [1.7, 1.7, 1.8, 2.3]}, "highest_power_factor_over_relaxation_time_1e10_W_per_m_K2_s": {"300 K": 5.7, "600 K": 23, "900 K": 43}, "doping_at_that_power_factor_per_cm3": {"300 K": 1e+21, "600 K": 1e+21, "900 K": 1e+21}, "seebeck_coefficient_at_that_power_factor_microvolt_per_K": {"300 K": -57, "600 K": -117, "900 K": -162}, "with_a_coefficient_of_at_least_100_microvolt_per_K": {"highest_power_factor_over_relaxation_time_1e10_W_per_m_K2_s": {"300 K": 4.5}, "doping_at_that_power_factor_per_cm3": {"300 K": 1e+20}, "seebeck_coefficient_at_that_power_factor_microvolt_per_K": {"300 K": -130}}, "gap_of_these_bands_eV": 1.3}, "structure": {"cell": {"a": 5.946, "b": 5.946, "c": 6.011, "beta": 111.64}, "sites": [["Ir", "4e", 0.2178, 0.0091, 0.2059], ["As", "4e", 0.3425, 0.6208, 0.1338], ["P", "4e", 0.1586, 0.1286, 0.8184]], "relaxed_in": "r²SCAN", "starting_structure": "a calculated one, made by putting other elements into a structure from the Materials Project or the Crystallography Open Database and relaxing it with the learned potential PET-OMat"}, "ground_state": {"method": "r²SCAN", "program": "dft", "energy_above_hull_meV_per_atom": 0, "magnetic_order": "none"}, "notes_on_the_results": {"notes": ["The bands are r²SCAN's, corrected by a fit to HSE06's own levels at 40 k-points. Near the edges the fit misses a point that is left out of it by about 4 meV, on average.", "The bands have a gap of 1.30 eV, against a gap of 0.91 eV in r²SCAN with spin–orbit coupling.", "Within 0.3 eV of their bottom, the conduction bands have minima at Γ (one valley).", "At 900 K and light doping, the undoped crystal's own electrons and holes shrink the second set's values, which then hang on the gap.", "The undoped values hang on the gap, and the coefficient above all on the assumption that electrons and holes have the same relaxation time. At 600 and 900 K they hold only for a perfect crystal, since a real one's defects can outnumber so few carriers. At 600 K the coefficient can be tens of μV/K off, since the sums count no state over 18 kT from the Fermi level. At 300 K the gap is too wide for the sums to give them.", "The highest power factor is sought among the dopings of 10¹⁷ to 10²¹ per cm³ that give the coefficient the carriers' own sign, and leave the Fermi level within 0.5 eV of the gap. At 300, 600 and 900 K it is still rising at one of those limits. At 300 K its coefficient is under 100 μV/K in size, so the carriers' own conduction of heat would leave a poor thermoelectric.", "The remaining notes are on the crystal's structure and ground state.", "At its size, the gap in r²SCAN is typically 20 to 40% too narrow, by our tests, and can be under half the real one."]}, "run_times": {"this_property": ["r²SCAN+SOC single point with band energies, 9 runs (12 atoms, 96 k-points): from 12 s (bands at 10 k-points) to 51 s (bands at 89 k-points) on 16 vCPUs, summing to 3.9 min.", "Gaussian-process model of a hybrid's correction to the bands, 3 runs: 2 s each on 4 vCPUs (AMD EPYC), summing to 6 s.", "HSE06+SOC single point with band energies, 3 runs (12 atoms, 3×3×3 k-mesh, light settings): from 88 s (bands at 9 k-points) to 1.7 min (bands at 12 k-points) on 16 vCPUs (AMD EPYC), summing to 4.8 min.", "BoltzTraP2, band interpolation and Boltzmann transport (12 atoms, 8 bands, 468 irreducible k-points): 6 s on 4 vCPUs (AMD EPYC).", "BoltzTraP2, band interpolation and search for valleys (12 atoms, 8 bands, 468 irreducible k-points): 4 s on 4 vCPUs (AMD EPYC).", "Together these used 2.3 vCPU-hours."]}}